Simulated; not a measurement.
{"pair": "Mg–Ar", "atomic_numbers": [12, 18], "series": ["Short-range repulsion between Mg and another atom", "Short-range repulsion between Ar and another atom"], "about": "The energy of two neutral atoms as they're pushed together, over that of the separate atoms in the same method. It sets how an ion scatters and slows in plasma etching, sputtering and implantation. Each value is that of the lowest electronic state found with the nuclei at rest. A real collision can be too fast to stay in that state, and can eject electrons, and in a solid the neighbours change the last few eV.", "method": "All-electron calculations in PySCF, spin-unrestricted, with scalar relativity (spin-free X2C), Gaussian nuclei, density fitting and no spin–orbit coupling. The basis is Dyall's uncontracted all-electron triple-zeta one, to which we added even-tempered diffuse functions, and d and f functions in its gaps. It has no counterpoise correction. Of the functionals, r²SCAN is the main one, and only ωB97M-V has a term for dispersion.", "search": "At each distance r²SCAN searched the spins and the numbers of filled σ, π, δ and φ orbitals, in the like double-zeta basis, with real orbitals and the symmetry C2v. It moved one electron at a time, tried the neighbouring distances' configurations and orbitals, and tried opposite spins on the two atoms. The other methods ranked up to twelve of its configurations within 2 eV of its lowest, in that basis. Its own lowest few and each of theirs were then run in the triple-zeta basis, where each method gives its lowest. They all start from r²SCAN's orbitals, so they can miss a state that it puts higher or lacks, as where Hartree–Fock would part the two spins further, or slide into another of the same symmetry. No solution's stability was tested, so one may be a saddle point, and too high. For each free atom, up to eight within 2 eV were run in every method. A d-block atom was also run from every high-spin filling of its s and d orbitals, and of their hybrids. Under about 100 eV, Hartree–Fock then made a like search of its own for the pair, and gives the lower of its two results. MP2 and CCSD(T) weren't run on that search's states.", "correlated_methods": "CCSD(T) is unrestricted MP2 in the triple-zeta basis, plus the difference between CCSD(T) and MP2 in the double-zeta one, without its highest empty orbitals. For the pair it's the lowest over the configurations that are lowest in r²SCAN, ωB97M-V or MP2. A run with an amplitude over 0.6 has broken down, and isn't counted, for the pair or for an atom. CCSD(T) also needs the same Hartree–Fock determinant in both bases. So under 100 eV it isn't given where a jump in the difference between their MP2 correlation energies suggests otherwise, as at about 0.2% of points. MP2 and CCSD(T) correlate all 30 electrons.", "formulas": "ZBL, Kr–C and Molière aren't calculations of this pair. They're the general screened Coulomb formulas that simulators of sputtering and implantation use, with the last two on Firsov's screening length, as in SDTrimSP's manual (Mutzke et al., report IPP 2019-02).", "numerical_checks": "A sample of 89 pairs was searched again, about twice as widely. Atoms with open d shells are the hardest to search, and there is one such atom in 39 of those pairs, and two in 14. Of the sample's 1845 distances, the second search was over 0.05 eV lower at 5 (at worst by 0.08 eV, for Mg–La at 2.2 Å, or 4% of its energy of 2.11 eV), and the first at 4 (at worst by 0.12 eV, for Br–Zr at 2 Å, or 7.1% of its energy of -1.67 eV). At 24 test geometries of 12 pairs, a much finer grid, exact integrals on the same density, and dropping fewer nearly dependent functions each moved r²SCAN's repulsion by at most 0.004 eV, and at most 0.7%.", "lab_check": "This sort of pair hasn't been checked against measurements, which we have only for pairs of noble gases. Pairs of noble gases missed our check against 26 curves of 14 pairs, which were fitted to the scattering of fast beams between 1954 and 1974, and mostly come from one review (Leonas, Sov. Phys. Usp. 15, 266 (1973)). At the middles of those curves, from 0.4 to 78 eV, r²SCAN's closest approach is off by a mean 5.4% (the mark was 5%, the signed mean is +3.7% and the worst 13%), CCSD(T)'s by 5.4% and the ZBL formula's by 9.7%. In its changes between pairs, of a mean 0.61 Å, r²SCAN is off by 21% (the mark was a third), with the right sign in 219 of the 222 over 0.1 Å.", "free_atoms_in_r²SCAN": {"Mg": {"spin": 0, "highest_filled_level_eV": -4.82}, "Ar": {"spin": 0, "highest_filled_level_eV": -10.71}}, "energies_eV": [{"distance_Å": 0.125, "r²SCAN": 10895.9, "LDA": 10880.5, "PBE0": 10895.1, "ωB97M-V": 10899.2, "Hartree–Fock": 10910.6, "MP2": 10898.6, "CCSD(T)": 10900.7, "ZBL": 10426.1, "Kr–C": 10766.1, "Molière": 10301.8}, {"distance_Å": 0.15, "r²SCAN": 7984.0, "LDA": 7969.4, "PBE0": 7983.1, "ωB97M-V": 7987.1, "Hartree–Fock": 7997.6, "MP2": 7987.0, "CCSD(T)": 7988.7, "ZBL": 7588.3, "Kr–C": 7865.6, "Molière": 7537.5}, {"distance_Å": 0.2, "r²SCAN": 4639.9, "LDA": 4627.5, "PBE0": 4638.7, "ωB97M-V": 4642.1, "Hartree–Fock": 4649.7, "MP2": 4641.5, "CCSD(T)": 4642.6, "ZBL": 4415.3, "Kr–C": 4634.0, "Molière": 4461.6}, {"distance_Å": 0.25, "r²SCAN": 2917.4, "LDA": 2906.4, "PBE0": 2915.9, "ωB97M-V": 2918.7, "Hartree–Fock": 2924.7, "MP2": 2917.8, "CCSD(T)": 2918.6, "ZBL": 2787.1, "Kr–C": 2974.4, "Molière": 2894.3}, {"distance_Å": 0.3, "r²SCAN": 1965.7, "LDA": 1955.6, "PBE0": 1964.5, "ωB97M-V": 1967.2, "Hartree–Fock": 1971.7, "MP2": 1966.2, "CCSD(T)": 1967.1, "ZBL": 1857.7, "Kr–C": 2018.2, "Molière": 1999.4}, {"distance_Å": 0.35, "r²SCAN": 1406.7, "LDA": 1398.0, "PBE0": 1405.7, "ωB97M-V": 1407.9, "Hartree–Fock": 1413.2, "MP2": 1407.8, "CCSD(T)": 1408.4, "ZBL": 1288.7, "Kr–C": 1423.8, "Molière": 1445.2}, {"distance_Å": 0.4, "r²SCAN": 1055.1, "LDA": 1047.8, "PBE0": 1054.5, "ωB97M-V": 1056.1, "Hartree–Fock": 1061.7, "MP2": 1056.2, "CCSD(T)": 1056.7, "ZBL": 922.3, "Kr–C": 1034.2, "Molière": 1080.4}, {"distance_Å": 0.45, "r²SCAN": 784.9, "LDA": 778.9, "PBE0": 784.4, "ωB97M-V": 785.8, "Hartree–Fock": 789.8, "MP2": 786.0, "CCSD(T)": 785.9, "ZBL": 676.9, "Kr–C": 768.6, "Molière": 828.3}, {"distance_Å": 0.5, "r²SCAN": 579.6, "LDA": 575.0, "PBE0": 579.2, "ωB97M-V": 580.5, "Hartree–Fock": 583.3, "MP2": 580.0, "CCSD(T)": 580.2, "ZBL": 507.3, "Kr–C": 581.9, "Molière": 647.4}, {"distance_Å": 0.6, "r²SCAN": 332.4, "LDA": 329.1, "PBE0": 332.3, "ωB97M-V": 333.2, "Hartree–Fock": 335.2, "MP2": 332.4, "CCSD(T)": 332.5, "ZBL": 299.4, "Kr–C": 348.8, "Molière": 412.3}, {"distance_Å": 0.7, "r²SCAN": 205.5, "LDA": 202.5, "PBE0": 205.2, "ωB97M-V": 205.7, "Hartree–Fock": 207.5, "MP2": 205.2, "CCSD(T)": 205.2, "ZBL": 186.0, "Kr–C": 219.2, "Molière": 272.8}, {"distance_Å": 0.8, "r²SCAN": 135.7, "LDA": 133.2, "PBE0": 135.5, "ωB97M-V": 135.9, "Hartree–Fock": 137.5, "MP2": 135.6, "CCSD(T)": 135.6, "ZBL": 120.1, "Kr–C": 143.0, "Molière": 185.1}, {"distance_Å": 0.9, "r²SCAN": 94.56, "LDA": 92.44, "PBE0": 94.33, "ωB97M-V": 94.73, "Hartree–Fock": 96.16, "MP2": 94.58, "CCSD(T)": 94.51, "ZBL": 79.82, "Kr–C": 96.0, "Molière": 127.9}, {"distance_Å": 1.0, "r²SCAN": 67.78, "LDA": 65.96, "PBE0": 67.58, "ωB97M-V": 67.9, "Hartree–Fock": 69.26, "MP2": 67.83, "CCSD(T)": 67.78, "ZBL": 54.32, "Kr–C": 65.99, "Molière": 89.58}, {"distance_Å": 1.1, "r²SCAN": 48.44, "LDA": 46.84, "PBE0": 48.24, "ωB97M-V": 48.53, "Hartree–Fock": 49.8, "MP2": 48.42, "CCSD(T)": 48.41, "ZBL": 37.7, "Kr–C": 46.23, "Molière": 63.41}, {"distance_Å": 1.2, "r²SCAN": 33.97, "LDA": 32.6, "PBE0": 33.8, "ωB97M-V": 34.06, "Hartree–Fock": 35.14, "MP2": 33.87, "CCSD(T)": 33.9, "ZBL": 26.6, "Kr–C": 32.88, "Molière": 45.26}, {"distance_Å": 1.3, "r²SCAN": 23.48, "LDA": 22.34, "PBE0": 23.35, "ωB97M-V": 23.57, "Hartree–Fock": 24.43, "MP2": 23.34, "CCSD(T)": 23.38, "ZBL": 19.04, "Kr–C": 23.68, "Molière": 32.54}, {"distance_Å": 1.4, "r²SCAN": 16.14, "LDA": 15.21, "PBE0": 16.06, "ωB97M-V": 16.24, "Hartree–Fock": 16.92, "MP2": 16.01, "CCSD(T)": 16.04, "ZBL": 13.81, "Kr–C": 17.23, "Molière": 23.54}, {"distance_Å": 1.5, "r²SCAN": 11.12, "LDA": 10.37, "PBE0": 11.08, "ωB97M-V": 11.24, "Hartree–Fock": 11.77, "MP2": 11.02, "CCSD(T)": 11.04, "ZBL": 10.14, "Kr–C": 12.63, "Molière": 17.11}, {"distance_Å": 1.6, "r²SCAN": 7.732, "LDA": 7.125, "PBE0": 7.725, "ωB97M-V": 7.861, "Hartree–Fock": 8.29, "MP2": 7.658, "CCSD(T)": 7.674, "ZBL": 7.53, "Kr–C": 9.331, "Molière": 12.49}, {"distance_Å": 1.8, "r²SCAN": 3.912, "LDA": 3.494, "PBE0": 3.937, "ωB97M-V": 4.038, "Hartree–Fock": 4.35, "MP2": 3.891, "CCSD(T)": 3.89, "ZBL": 4.28, "Kr–C": 5.172, "Molière": 6.738}, {"distance_Å": 2.0, "r²SCAN": 2.142, "LDA": 1.826, "PBE0": 2.173, "ωB97M-V": 2.247, "Hartree–Fock": 2.515, "MP2": 2.152, "CCSD(T)": 2.145, "ZBL": 2.522, "Kr–C": 2.915, "Molière": 3.679}, {"distance_Å": 2.2, "r²SCAN": 1.27, "LDA": 1.005, "PBE0": 1.29, "ωB97M-V": 1.341, "Hartree–Fock": 1.596, "MP2": 1.29, "CCSD(T)": 1.287, "ZBL": 1.533, "Kr–C": 1.663, "Molière": 2.03}, {"distance_Å": 2.4, "r²SCAN": 0.799, "LDA": 0.562, "PBE0": 0.801, "ωB97M-V": 0.831, "Hartree–Fock": 1.078, "MP2": 0.813, "CCSD(T)": 0.817, "ZBL": 0.957, "Kr–C": 0.958, "Molière": 1.129}, {"distance_Å": 2.6, "r²SCAN": 0.518, "LDA": 0.304, "PBE0": 0.505, "ωB97M-V": 0.518, "Hartree–Fock": 0.747, "MP2": 0.52, "CCSD(T)": 0.528, "ZBL": 0.61, "Kr–C": 0.556, "Molière": 0.632}, {"distance_Å": 2.8, "r²SCAN": 0.337, "LDA": 0.149, "PBE0": 0.316, "ωB97M-V": 0.316, "Hartree–Fock": 0.519, "MP2": 0.328, "CCSD(T)": 0.338, "ZBL": 0.396, "Kr–C": 0.325, "Molière": 0.356}, {"distance_Å": 3.0, "r²SCAN": 0.215, "LDA": 0.057, "PBE0": 0.193, "ωB97M-V": 0.186, "Hartree–Fock": 0.357, "MP2": 0.199, "CCSD(T)": 0.209, "ZBL": 0.261, "Kr–C": 0.191, "Molière": 0.202}, {"distance_Å": 3.25, "r²SCAN": 0.117, "LDA": -0.004, "PBE0": 0.098, "ωB97M-V": 0.088, "Hartree–Fock": 0.22, "MP2": 0.099, "CCSD(T)": 0.108, "ZBL": 0.158, "Kr–C": 0.099, "Molière": 0.1}, {"distance_Å": 3.5, "r²SCAN": 0.059, "LDA": -0.03, "PBE0": 0.045, "ωB97M-V": 0.035, "Hartree–Fock": 0.132, "MP2": 0.042, "CCSD(T)": 0.049, "ZBL": 0.096, "Kr–C": 0.051, "Molière": 0.05}, {"distance_Å": 3.75, "r²SCAN": 0.027, "LDA": -0.037, "PBE0": 0.017, "ωB97M-V": 0.008, "Hartree–Fock": 0.078, "MP2": 0.012, "CCSD(T)": 0.017, "ZBL": 0.06, "Kr–C": 0.027, "Molière": 0.025}], "closest_approach": {"about": "The turning point of a head-on collision with that energy in the centre-of-mass frame, by interpolating each method's energies.", "values": [{"energy_eV": 1, "distance_Å": {"r²SCAN": 2.301, "LDA": 2.202, "PBE0": 2.305, "ωB97M-V": 2.322, "Hartree–Fock": 2.44, "MP2": 2.309, "CCSD(T)": 2.309, "ZBL": 2.381, "Kr–C": 2.384, "Molière": 2.442}, "formulas'_errors_in_%_of_r²SCAN's_distance": {"ZBL": 3.5, "Kr–C": 3.6, "Molière": 6.1}, "of_the_methods_but_Hartree–Fock": {"spread_in_%_of_r²SCAN's_distance": 5.2, "against_ZBL": "all stop the atoms closer together"}}, {"energy_eV": 3, "distance_Å": {"r²SCAN": 1.885, "LDA": 1.845, "PBE0": 1.888, "ωB97M-V": 1.898, "Hartree–Fock": 1.932, "MP2": 1.884, "CCSD(T)": 1.884, "ZBL": 1.933, "Kr–C": 1.99, "Molière": 2.068}, "formulas'_errors_in_%_of_r²SCAN's_distance": {"ZBL": 2.5, "Kr–C": 5.6, "Molière": 9.7}, "of_the_methods_but_Hartree–Fock": {"spread_in_%_of_r²SCAN's_distance": 2.8, "against_ZBL": "all stop the atoms closer together"}}, {"energy_eV": 10, "distance_Å": {"r²SCAN": 1.529, "LDA": 1.51, "PBE0": 1.528, "ωB97M-V": 1.532, "Hartree–Fock": 1.546, "MP2": 1.526, "CCSD(T)": 1.527, "ZBL": 1.505, "Kr–C": 1.577, "Molière": 1.672}, "formulas'_errors_in_%_of_r²SCAN's_distance": {"ZBL": -1.6, "Kr–C": 3.1, "Molière": 9.3}, "of_the_methods_but_Hartree–Fock": {"spread_in_%_of_r²SCAN's_distance": 1.5, "against_ZBL": "all stop the atoms farther apart"}}, {"energy_eV": 30, "distance_Å": {"r²SCAN": 1.234, "LDA": 1.222, "PBE0": 1.233, "ωB97M-V": 1.235, "Hartree–Fock": 1.244, "MP2": 1.233, "CCSD(T)": 1.233, "ZBL": 1.165, "Kr–C": 1.228, "Molière": 1.325}, "formulas'_errors_in_%_of_r²SCAN's_distance": {"ZBL": -5.6, "Kr–C": -0.5, "Molière": 7.4}, "of_the_methods_but_Hartree–Fock": {"spread_in_%_of_r²SCAN's_distance": 1.0, "against_ZBL": "all stop the atoms farther apart"}}, {"energy_eV": 100, "distance_Å": {"r²SCAN": 0.884, "LDA": 0.878, "PBE0": 0.883, "ωB97M-V": 0.884, "Hartree–Fock": 0.889, "MP2": 0.884, "CCSD(T)": 0.884, "ZBL": 0.844, "Kr–C": 0.889, "Molière": 0.969}, "formulas'_errors_in_%_of_r²SCAN's_distance": {"ZBL": -4.5, "Kr–C": 0.6, "Molière": 9.6}, "of_the_methods_but_Hartree–Fock": {"spread_in_%_of_r²SCAN's_distance": 0.8, "against_ZBL": "all stop the atoms farther apart"}}, {"energy_eV": 300, "distance_Å": {"r²SCAN": 0.62, "LDA": 0.618, "PBE0": 0.62, "ωB97M-V": 0.621, "Hartree–Fock": 0.622, "MP2": 0.62, "CCSD(T)": 0.62, "ZBL": 0.6, "Kr–C": 0.632, "Molière": 0.676}, "formulas'_errors_in_%_of_r²SCAN's_distance": {"ZBL": -3.3, "Kr–C": 1.8, "Molière": 9.1}, "of_the_methods_but_Hartree–Fock": {"spread_in_%_of_r²SCAN's_distance": 0.4, "against_ZBL": "all stop the atoms farther apart"}}, {"energy_eV": 1000, "distance_Å": {"r²SCAN": 0.4092, "LDA": 0.408, "PBE0": 0.4091, "ωB97M-V": 0.4094, "Hartree–Fock": 0.4103, "MP2": 0.4094, "CCSD(T)": 0.4095, "ZBL": 0.3875, "Kr–C": 0.4055, "Molière": 0.4141}, "formulas'_errors_in_%_of_r²SCAN's_distance": {"ZBL": -5.3, "Kr–C": -0.9, "Molière": 1.2}, "of_the_methods_but_Hartree–Fock": {"spread_in_%_of_r²SCAN's_distance": 0.4, "against_ZBL": "all stop the atoms farther apart"}}, {"energy_eV": 3000, "distance_Å": {"r²SCAN": 0.2467, "LDA": 0.2463, "PBE0": 0.2467, "ωB97M-V": 0.2468, "Hartree–Fock": 0.247, "MP2": 0.2468, "CCSD(T)": 0.2468, "ZBL": 0.2415, "Kr–C": 0.249, "Molière": 0.2455}, "formulas'_errors_in_%_of_r²SCAN's_distance": {"ZBL": -2.1, "Kr–C": 0.9, "Molière": -0.5}, "of_the_methods_but_Hartree–Fock": {"spread_in_%_of_r²SCAN's_distance": 0.2, "against_ZBL": "all stop the atoms farther apart"}}]}, "momentum_transfer_cross_section": {"about": "The classical scattering integral of 1 − cos θ over the impact area, at that energy in the centre-of-mass frame, by our own quadrature. A calculated curve counts only where it's positive, so the pair's attraction is left out. The nuclear stopping is the energy that the moving atom loses to one at rest, integrated over the impact area, and so is that area times half its loss in a head-on collision. It's for the elements' mean masses, and leaves out electronic stopping.", "values": [{"energy_eV": 100, "area_Å²": {"r²SCAN": 3.12, "LDA": 3.07, "PBE0": 3.11, "ωB97M-V": 3.12, "Hartree–Fock": 3.15, "MP2": 3.12, "CCSD(T)": 3.12, "ZBL": 2.76, "Kr–C": 3.07, "Molière": 3.63}, "formulas'_errors_in_%_of_r²SCAN's_area": {"ZBL": -11.6, "Kr–C": -1.5, "Molière": 16.6}, "nuclear_stopping": {"Mg on Ar": {"energy_in_the_laboratory_eV": 161, "eV_Å²": {"r²SCAN": 236.0, "ZBL": 209.0}}, "Ar on Mg": {"energy_in_the_laboratory_eV": 264, "eV_Å²": {"r²SCAN": 388.0, "ZBL": 343.0}}}}, {"energy_eV": 300, "area_Å²": {"r²SCAN": 1.56, "LDA": 1.55, "PBE0": 1.56, "ωB97M-V": 1.57, "Hartree–Fock": 1.58, "MP2": 1.56, "CCSD(T)": 1.56, "ZBL": 1.45, "Kr–C": 1.61, "Molière": 1.89}, "formulas'_errors_in_%_of_r²SCAN's_area": {"ZBL": -7.3, "Kr–C": 3.0, "Molière": 20.9}, "nuclear_stopping": {"Mg on Ar": {"energy_in_the_laboratory_eV": 483, "eV_Å²": {"r²SCAN": 355.0, "ZBL": 329.0}}, "Ar on Mg": {"energy_in_the_laboratory_eV": 793, "eV_Å²": {"r²SCAN": 584.0, "ZBL": 541.0}}}}, {"energy_eV": 1000, "area_Å²": {"r²SCAN": 0.706, "LDA": 0.702, "PBE0": 0.706, "ωB97M-V": 0.707, "Hartree–Fock": 0.709, "MP2": 0.706, "CCSD(T)": 0.706, "ZBL": 0.641, "Kr–C": 0.708, "Molière": 0.775}, "formulas'_errors_in_%_of_r²SCAN's_area": {"ZBL": -9.1, "Kr–C": 0.3, "Molière": 9.8}, "nuclear_stopping": {"Mg on Ar": {"energy_in_the_laboratory_eV": 1608, "eV_Å²": {"r²SCAN": 534.0, "ZBL": 485.0}}, "Ar on Mg": {"energy_in_the_laboratory_eV": 2644, "eV_Å²": {"r²SCAN": 878.0, "ZBL": 798.0}}}}, {"energy_eV": 3000, "area_Å²": {"r²SCAN": 0.287, "LDA": 0.285, "PBE0": 0.287, "ωB97M-V": 0.287, "Hartree–Fock": 0.288, "MP2": 0.287, "CCSD(T)": 0.287, "ZBL": 0.269, "Kr–C": 0.29, "Molière": 0.293}, "formulas'_errors_in_%_of_r²SCAN's_area": {"ZBL": -6.3, "Kr–C": 1.2, "Molière": 2.2}, "nuclear_stopping": {"Mg on Ar": {"energy_in_the_laboratory_eV": 4825, "eV_Å²": {"r²SCAN": 651.0, "ZBL": 610.0}}, "Ar on Mg": {"energy_in_the_laboratory_eV": 7931, "eV_Å²": {"r²SCAN": 1070.0, "ZBL": 1000.0}}}}]}, "electronic_states": {"about": "In r²SCAN. The screening is the energy as a share of the bare nuclei's repulsion. The spin is the excess of electrons with one spin over those with the other, or 2S. Where S² is well over S(S + 1), the determinant mixes several spin states, and its spin needn't be the true ground state's. Other methods' spins are given where their lowest configuration's differs. A dipole is positive if the second atom's end is. The next configuration's energy is over the lowest's, and is given only where one that was run lies within 1 eV. It has to differ in its numbers of σ, π, δ or φ electrons, or of doubly filled orbitals.", "values": [{"distance_Å": 0.125, "screening": 0.438, "electrons": "14 σ, 12 π, 4 δ", "spin": 0, "S²": 0.0, "highest_filled_level_eV": -4.47, "dipole_D": 3.36, "starts_tried": 4}, {"distance_Å": 0.15, "screening": 0.385, "electrons": "14 σ, 12 π, 4 δ", "spin": 0, "S²": 0.0, "highest_filled_level_eV": -4.85, "dipole_D": 3.41, "starts_tried": 5}, {"distance_Å": 0.2, "screening": 0.298, "electrons": "14 σ, 12 π, 4 δ", "spin": 0, "S²": 0.0, "highest_filled_level_eV": -5.3, "dipole_D": 3.67, "starts_tried": 6}, {"distance_Å": 0.25, "screening": 0.234, "electrons": "14 σ, 12 π, 4 δ", "spin": 0, "S²": 0.0, "highest_filled_level_eV": -5.35, "dipole_D": 4.13, "starts_tried": 10}, {"distance_Å": 0.3, "screening": 0.19, "electrons": "14 σ, 12 π, 4 δ", "spin": 2, "S²": 2.0, "highest_filled_level_eV": -4.34, "dipole_D": -0.26, "spin_in_other_methods": {"LDA": 0, "ωB97M-V": 0}, "next_configuration_eV": 0.02, "starts_tried": 14}, {"distance_Å": 0.35, "screening": 0.158, "electrons": "15 σ, 12 π, 3 δ", "spin": 2, "S²": 2.0, "highest_filled_level_eV": -6.15, "dipole_D": -0.38, "starts_tried": 16}, {"distance_Å": 0.4, "screening": 0.136, "electrons": "16 σ, 12 π, 2 δ", "spin": 0, "S²": 1.0, "highest_filled_level_eV": -6.19, "dipole_D": 1.16, "spin_in_other_methods": {"LDA": 2, "PBE0": 2, "ωB97M-V": 2, "Hartree–Fock": 2, "MP2": 2, "CCSD(T)": 2}, "next_configuration_eV": 0.48, "starts_tried": 16}, {"distance_Å": 0.45, "screening": 0.114, "electrons": "16 σ, 12 π, 2 δ", "spin": 2, "S²": 2.34, "highest_filled_level_eV": -3.96, "dipole_D": -0.63, "next_configuration_eV": 0.44, "starts_tried": 21}, {"distance_Å": 0.5, "screening": 0.0932, "electrons": "17 σ, 12 π, 1 δ", "spin": 2, "S²": 2.0, "highest_filled_level_eV": -4.9, "dipole_D": -0.2, "starts_tried": 15}, {"distance_Å": 0.6, "screening": 0.0641, "electrons": "17 σ, 12 π, 1 δ", "spin": 2, "S²": 2.0, "highest_filled_level_eV": -3.25, "dipole_D": -0.2, "spin_in_other_methods": {"ωB97M-V": 0, "MP2": 0, "CCSD(T)": 0}, "next_configuration_eV": 0.47, "starts_tried": 15}, {"distance_Å": 0.7, "screening": 0.0462, "electrons": "18 σ, 12 π", "spin": 0, "S²": 0.0, "highest_filled_level_eV": -3.83, "dipole_D": 2.94, "next_configuration_eV": 0.5, "starts_tried": 12}, {"distance_Å": 0.8, "screening": 0.0349, "electrons": "18 σ, 12 π", "spin": 0, "S²": 0.0, "highest_filled_level_eV": -3.57, "dipole_D": 3.38, "next_configuration_eV": 0.88, "starts_tried": 12}, {"distance_Å": 0.9, "screening": 0.0274, "electrons": "18 σ, 12 π", "spin": 0, "S²": 0.0, "highest_filled_level_eV": -3.52, "dipole_D": 3.5, "next_configuration_eV": 0.96, "starts_tried": 12}, {"distance_Å": 1.0, "screening": 0.0218, "electrons": "18 σ, 12 π", "spin": 0, "S²": 0.0, "highest_filled_level_eV": -3.6, "dipole_D": 3.54, "starts_tried": 8}, {"distance_Å": 1.1, "screening": 0.0171, "electrons": "18 σ, 12 π", "spin": 0, "S²": 0.0, "highest_filled_level_eV": -3.7, "dipole_D": 3.7, "starts_tried": 8}, {"distance_Å": 1.2, "screening": 0.0131, "electrons": "18 σ, 12 π", "spin": 0, "S²": 0.0, "highest_filled_level_eV": -3.73, "dipole_D": 3.96, "starts_tried": 8}, {"distance_Å": 1.3, "screening": 0.00981, "electrons": "18 σ, 12 π", "spin": 0, "S²": 0.0, "highest_filled_level_eV": -3.71, "dipole_D": 4.21, "starts_tried": 8}, {"distance_Å": 1.4, "screening": 0.00726, "electrons": "18 σ, 12 π", "spin": 0, "S²": 0.0, "highest_filled_level_eV": -3.69, "dipole_D": 4.41, "starts_tried": 8}, {"distance_Å": 1.5, "screening": 0.00536, "electrons": "18 σ, 12 π", "spin": 0, "S²": 0.0, "highest_filled_level_eV": -3.68, "dipole_D": 4.56, "starts_tried": 8}, {"distance_Å": 1.6, "screening": 0.00398, "electrons": "18 σ, 12 π", "spin": 0, "S²": 0.0, "highest_filled_level_eV": -3.68, "dipole_D": 4.64, "starts_tried": 8}, {"distance_Å": 1.8, "screening": 0.00226, "electrons": "18 σ, 12 π", "spin": 0, "S²": 0.0, "highest_filled_level_eV": -3.71, "dipole_D": 4.58, "starts_tried": 8}, {"distance_Å": 2.0, "screening": 0.00138, "electrons": "18 σ, 12 π", "spin": 0, "S²": 0.0, "highest_filled_level_eV": -3.8, "dipole_D": 4.24, "starts_tried": 8}, {"distance_Å": 2.2, "screening": 0.000898, "electrons": "18 σ, 12 π", "spin": 0, "S²": 0.0, "highest_filled_level_eV": -3.94, "dipole_D": 3.7, "starts_tried": 8}, {"distance_Å": 2.4, "screening": 0.000616, "electrons": "18 σ, 12 π", "spin": 0, "S²": 0.0, "highest_filled_level_eV": -4.1, "dipole_D": 3.05, "starts_tried": 8}, {"distance_Å": 2.6, "screening": 0.000433, "electrons": "18 σ, 12 π", "spin": 0, "S²": 0.0, "highest_filled_level_eV": -4.26, "dipole_D": 2.4, "starts_tried": 7}, {"distance_Å": 2.8, "screening": 0.000303, "electrons": "18 σ, 12 π", "spin": 0, "S²": 0.0, "highest_filled_level_eV": -4.4, "dipole_D": 1.81, "starts_tried": 8}, {"distance_Å": 3.0, "screening": 0.000208, "electrons": "18 σ, 12 π", "spin": 0, "S²": 0.0, "highest_filled_level_eV": -4.52, "dipole_D": 1.31, "starts_tried": 8}, {"distance_Å": 3.25, "screening": 0.000122, "electrons": "18 σ, 12 π", "spin": 0, "S²": 0.0, "highest_filled_level_eV": -4.63, "dipole_D": 0.84, "starts_tried": 8}, {"distance_Å": 3.5, "screening": 6.6e-05, "electrons": "18 σ, 12 π", "spin": 0, "S²": 0.0, "highest_filled_level_eV": -4.7, "dipole_D": 0.52, "starts_tried": 8}, {"distance_Å": 3.75, "screening": 3.21e-05, "electrons": "18 σ, 12 π", "spin": 0, "S²": 0.0, "highest_filled_level_eV": -4.75, "dipole_D": 0.31, "starts_tried": 8}]}, "convergence_with_the_basis": [{"distance_Å": 0.25, "r²SCAN_eV": {"double_zeta": 2941.1, "triple_zeta": 2917.4, "quadruple_zeta": 2916.0}, "triple_over_quadruple_in_%": 0.0}, {"distance_Å": 0.6, "r²SCAN_eV": {"double_zeta": 335.3, "triple_zeta": 332.4, "quadruple_zeta": 332.2}, "triple_over_quadruple_in_%": 0.0}, {"distance_Å": 1.2, "r²SCAN_eV": {"double_zeta": 34.32, "triple_zeta": 33.97, "quadruple_zeta": 33.95}, "triple_over_quadruple_in_%": 0.1}, {"distance_Å": 1.8, "r²SCAN_eV": {"double_zeta": 3.97, "triple_zeta": 3.912, "quadruple_zeta": 3.906}, "triple_over_quadruple_in_%": 0.2}], "against_VASP": {"about": "How close VASP's PAW files can come. These are other runs than those above: r²SCAN without spin and with Fermi smearing of 0.3 eV, for the pair and its atoms, so that both codes treat spin and occupations alike. The values are free energies. VASP had its PBE-made files, a cubic box of 11 Å and the stated cutoff. Its error is against PySCF with all electrons, and includes those of its frozen cores, its overlapping spheres, its cutoff and its box, and that of PySCF's basis. The box's reached 3.5% in tests with Cs, at 3 eV. VASP's error is given as a percentage only where the all-electron repulsion is over 3 eV. A null is a run that didn't converge or finish, as VASP's may not where its spheres overlap far.", "values": [{"distance_Å": 0.7, "all_electrons_eV": 205.2, "VASP_eV": {"Mg and Ar at 400 eV": 150.8, "Mg_pv and Ar at 500 eV": 190.1, "Mg_sv_GW and Ar_GW at 900 eV": 204.0}, "error_in_%": {"Mg and Ar at 400 eV": -26.5, "Mg_pv and Ar at 500 eV": -7.4, "Mg_sv_GW and Ar_GW at 900 eV": -0.6}}, {"distance_Å": 0.8, "all_electrons_eV": 135.6, "VASP_eV": {"Mg and Ar at 400 eV": 116.2, "Mg_pv and Ar at 500 eV": 132.6, "Mg_sv_GW and Ar_GW at 900 eV": 133.1}, "error_in_%": {"Mg and Ar at 400 eV": -14.3, "Mg_pv and Ar at 500 eV": -2.2, "Mg_sv_GW and Ar_GW at 900 eV": -1.9}}, {"distance_Å": 0.9, "all_electrons_eV": 94.51, "VASP_eV": {"Mg and Ar at 400 eV": 94.37, "Mg_pv and Ar at 500 eV": 95.22, "Mg_sv_GW and Ar_GW at 900 eV": 93.37}, "error_in_%": {"Mg and Ar at 400 eV": -0.2, "Mg_pv and Ar at 500 eV": 0.8, "Mg_sv_GW and Ar_GW at 900 eV": -1.2}}, {"distance_Å": 1.0, "all_electrons_eV": 67.75, "VASP_eV": {"Mg and Ar at 400 eV": 74.05, "Mg_pv and Ar at 500 eV": 68.95, "Mg_sv_GW and Ar_GW at 900 eV": 68.38}, "error_in_%": {"Mg and Ar at 400 eV": 9.3, "Mg_pv and Ar at 500 eV": 1.8, "Mg_sv_GW and Ar_GW at 900 eV": 0.9}}, {"distance_Å": 1.1, "all_electrons_eV": 48.42, "VASP_eV": {"Mg and Ar at 400 eV": 52.66, "Mg_pv and Ar at 500 eV": 49.36, "Mg_sv_GW and Ar_GW at 900 eV": 49.73}, "error_in_%": {"Mg and Ar at 400 eV": 8.8, "Mg_pv and Ar at 500 eV": 1.9, "Mg_sv_GW and Ar_GW at 900 eV": 2.7}}, {"distance_Å": 1.2, "all_electrons_eV": 33.96, "VASP_eV": {"Mg and Ar at 400 eV": 36.3, "Mg_pv and Ar at 500 eV": 34.62, "Mg_sv_GW and Ar_GW at 900 eV": 35.06}, "error_in_%": {"Mg and Ar at 400 eV": 6.9, "Mg_pv and Ar at 500 eV": 1.9, "Mg_sv_GW and Ar_GW at 900 eV": 3.2}}, {"distance_Å": 1.3, "all_electrons_eV": 23.46, "VASP_eV": {"Mg and Ar at 400 eV": 24.77, "Mg_pv and Ar at 500 eV": 23.91, "Mg_sv_GW and Ar_GW at 900 eV": 24.09}, "error_in_%": {"Mg and Ar at 400 eV": 5.6, "Mg_pv and Ar at 500 eV": 1.9, "Mg_sv_GW and Ar_GW at 900 eV": 2.7}}, {"distance_Å": 1.4, "all_electrons_eV": 16.12, "VASP_eV": {"Mg and Ar at 400 eV": 16.87, "Mg_pv and Ar at 500 eV": 16.41, "Mg_sv_GW and Ar_GW at 900 eV": 16.39}, "error_in_%": {"Mg and Ar at 400 eV": 4.7, "Mg_pv and Ar at 500 eV": 1.8, "Mg_sv_GW and Ar_GW at 900 eV": 1.7}}, {"distance_Å": 1.5, "all_electrons_eV": 11.1, "VASP_eV": {"Mg and Ar at 400 eV": 11.52, "Mg_pv and Ar at 500 eV": 11.29, "Mg_sv_GW and Ar_GW at 900 eV": 11.2}, "error_in_%": {"Mg and Ar at 400 eV": 3.7, "Mg_pv and Ar at 500 eV": 1.7, "Mg_sv_GW and Ar_GW at 900 eV": 0.9}}, {"distance_Å": 1.6, "all_electrons_eV": 7.714, "VASP_eV": {"Mg and Ar at 400 eV": 7.921, "Mg_pv and Ar at 500 eV": 7.83, "Mg_sv_GW and Ar_GW at 900 eV": 7.753}, "error_in_%": {"Mg and Ar at 400 eV": 2.7, "Mg_pv and Ar at 500 eV": 1.5, "Mg_sv_GW and Ar_GW at 900 eV": 0.5}}, {"distance_Å": 1.8, "all_electrons_eV": 3.894, "VASP_eV": {"Mg and Ar at 400 eV": 3.925, "Mg_pv and Ar at 500 eV": 3.93, "Mg_sv_GW and Ar_GW at 900 eV": 3.896}, "error_in_%": {"Mg and Ar at 400 eV": 0.8, "Mg_pv and Ar at 500 eV": 0.9, "Mg_sv_GW and Ar_GW at 900 eV": 0.0}}, {"distance_Å": 2.0, "all_electrons_eV": 2.127, "VASP_eV": {"Mg and Ar at 400 eV": 2.12, "Mg_pv and Ar at 500 eV": 2.137, "Mg_sv_GW and Ar_GW at 900 eV": 2.12}}]}, "run_times": ["a free atom's levels in PySCF, in r²SCAN and then Hartree–Fock, to choose its frozen core, 2 runs (1 atoms): 2 to 3 s each on 16 vCPUs (AMD EPYC).", "all-electron runs of a free atom in PySCF: a search of its configurations in r²SCAN, and then LDA, PBE0, ωB97M-V, Hartree–Fock, MP2 and CCSD(T), 2 runs (1 atoms): 14 to 51 s each on 16 vCPUs (AMD EPYC).", "all-electron runs of the pair at each distance in PySCF: a search of its configurations in r²SCAN, and then LDA, PBE0, ωB97M-V, Hartree–Fock, MP2 and CCSD(T) (2 atoms): 1,503 s on 16 vCPUs (AMD EPYC).", "a search of the pair's configurations, in all-electron Hartree–Fock in PySCF (2 atoms): 62 s on 16 vCPUs (AMD EPYC).", "all-electron r²SCAN single points without spin in PySCF, of the pair and its atoms (2 atoms): 29 s on 16 vCPUs (AMD EPYC)."]}